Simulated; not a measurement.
{"formula": "MgRh2", "space_group": "Cm", "property": "plasma frequency and Fermi velocity", "method": {"name": "r²SCAN", "program": "The DFT code and BoltzTraP2 26.3.1", "known_error": "In our tests on 28 metals, its plasma frequencies missed the measured ones by 13% in the median and were mostly too high, most of all in the magnets Fe and FeSn, at 1.7 and 2.6 times the measured."}, "notes": ["BoltzTraP2 interpolated the bands from 1828 irreducible k-points. The sums over the Fermi surface are at 300 K, without spin–orbit coupling. The plasma frequency is Drude's, unscreened. All electrons are taken to have one mean free path λ, which isn't calculated. Correlations that make electrons heavier are left out."], "caution": "The crystal's structure or ground state is in some doubt; see the notes after the results.", "structure": {"cell": {"a": 9.83, "b": 2.79, "c": 6.505, "beta": 103.2}, "sites": [["Mg", "2a", 0, 0, 0], ["Mg", "2a", 0.3156, 0, 0.6391], ["Rh", "2a", 0.044, 0, 0.5988], ["Rh", "2a", 0.375, 0, 0.2647], ["Rh", "2a", 0.6524, 0, 0.317], ["Rh", "2a", 0.718, 0, 0.9316]], "relaxed_in": "r²SCAN", "starting_structure": "a calculated one from the Alexandria database"}, "values": {"plasma_frequency_eV": 4.44, "rms_fermi_velocity_1e5_m_per_s": 3.66, "resistivity_times_mean_free_path_1e-16_ohm_m2": 10.5, "lowest_plasma_frequency_eV": 2.92, "highest_plasma_frequency_eV": 5.97, "resistivity_times_mean_free_path_along_best_axis_1e-16_ohm_m2": 6.56, "resistivity_times_mean_free_path_along_worst_axis_1e-16_ohm_m2": 17.4}, "ground_state": {"method": "r²SCAN", "program": "dft", "energy_above_hull_meV_per_atom": 79, "magnetic_order": "none"}, "notes_on_the_results": {"notes": ["The plasma frequency is 5.97 eV along b, 3.89 at 21° from [101] and 2.92 at 2° from [10−1], with a root mean square of 4.44. On their own k-mesh, these sums have 0.81 states per eV and atom at the Fermi level.", "The resistivity times λ is 6.56 × 10⁻¹⁶ Ω m² along b, 13.4 at 22° from [101] and 17.4 at 2° from [10−1], with a harmonic mean of 10.5.", "The remaining notes are on the crystal's structure and ground state.", "Another structure of this formula, one built by analogy with a form of MgIr₂, in space group P6_3/mmc, lies 60 meV per atom below the crystal."]}, "run_times": {"this_property": ["r²SCAN single point with band energies (6 atoms, 480 k-points, bands at 262 k-points): 49 s on 4 vCPUs (Intel Xeon).", "r²SCAN single point with band energies, 5 runs (6 atoms, 480 k-points): from 11 s (bands at 320 k-points) to 26 s (bands at 914 k-points) on 16 vCPUs, summing to 89 s.", "BoltzTraP2, band interpolation and Boltzmann transport, 3 runs (6 atoms): from 5 s (8 bands, 262 irreducible k-points) to 17 s (9 bands, 1,828 irreducible k-points) on 4 vCPUs (Intel Xeon), summing to 29 s.", "Together these used 29 vCPU-minutes."]}}